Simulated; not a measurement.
{"formula": "Y3IrPt2In2Sn", "space_group": "Amm2", "property": "plasma frequency and Fermi velocity", "method": {"name": "r²SCAN", "program": "The DFT code and BoltzTraP2 26.3.1", "known_error": "In our tests on 28 metals, its plasma frequencies missed the measured ones by 13% in the median and were mostly too high, most of all in the magnets Fe and FeSn, at 1.7 and 2.6 times the measured."}, "notes": ["BoltzTraP2 interpolated the bands from 1260 irreducible k-points. The sums over the Fermi surface are at 300 K, without spin–orbit coupling. The plasma frequency is Drude's, unscreened. All electrons are taken to have one mean free path λ, which isn't calculated. Correlations that make electrons heavier are left out."], "values": {"plasma_frequency_eV": 3.53, "rms_fermi_velocity_1e5_m_per_s": 3.81, "resistivity_times_mean_free_path_1e-16_ohm_m2": 17.2, "lowest_plasma_frequency_eV": 2.89, "highest_plasma_frequency_eV": 4.43, "resistivity_times_mean_free_path_along_best_axis_1e-16_ohm_m2": 11.1, "resistivity_times_mean_free_path_along_worst_axis_1e-16_ohm_m2": 24.0}, "structure": {"cell": {"a": 3.865, "b": 13.209, "c": 7.585}, "sites": [["Y", "2a", 0, 0, 0], ["Y", "4d", 0, 0.2023, 0.3951], ["Ir", "2a", 0, 0, 0.5904], ["Pt", "4e", 0.5, 0.1661, 0.0991], ["In", "4e", 0.5, 0.1291, 0.7265], ["Sn", "2b", 0.5, 0, 0.3405]], "relaxed_in": "r²SCAN", "starting_structure": "a calculated one from the Open Quantum Materials Database"}, "ground_state": {"method": "r²SCAN", "program": "dft", "energy_above_hull_meV_per_atom": 1, "magnetic_order": "none"}, "notes_on_the_results": {"notes": ["The plasma frequency is 4.43 eV along a, 3.07 along b and 2.89 along c, with a root mean square of 3.53. On their own k-mesh, these sums have 0.71 states per eV and atom at the Fermi level.", "The resistivity times λ is 11.1 × 10⁻¹⁶ Ω m² along a, 23.8 along b and 24.0 along c, with a harmonic mean of 17.2."]}, "run_times": {"this_property": ["r²SCAN single point with band energies (9 atoms, 240 k-points, bands at 79 k-points): 42 s on 4 vCPUs (AMD EPYC).", "r²SCAN single point with band energies, 6 runs (9 atoms, 240 k-points): from 20 s (bands at 190 k-points) to 60 s (bands at 1,260 k-points) on 16 vCPUs (AMD EPYC), summing to 3.3 min.", "BoltzTraP2, band interpolation and Boltzmann transport, 4 runs (9 atoms, 6 bands): from 7 s (79 irreducible k-points) to 14 s (1,260 irreducible k-points) on 4 vCPUs (AMD EPYC), summing to 36 s.", "Together these used 58 vCPU-minutes."]}}